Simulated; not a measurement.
{"formula": "SrV(BO3)2", "space_group": "P-1", "property": "surface energy and band edges", "of": {"face": "(0 1 -1)", "termination": "O, with B at 1.18 Å, O at 1.45 Å, O at 2.03 Å and SrV at 2.93 Å beneath it as cut"}, "method": {"name": "r²SCAN+U (U = 1 eV on V) on a slab", "program": "dft"}, "notes": ["The cut isn't flat, but goes round some atoms.", "The cut breaks 13.4 Sr–O (2.55 to 2.57 Å) and 6.7 V–O (1.98 Å) bonds per nm², for the two new faces together.", "In the slab, the orbitals that have a U started from the crystal's own filling. The free atoms were slightly shaken. The outer ions' other fillings weren't searched, and one may lie lower.", "The slab is bare and stoichiometric. A learned potential (PET-OMat) chose its cut and starting positions, from which r²SCAN+U relaxed it.", "The remaining notes are on the crystal's structure and ground state.", "r²SCAN+U can choose the wrong magnetic order, or give one to a crystal that really has none.", "A U can give moments to a compound with one d electron that really has none, as it does the metal SrVO₃, and VO₂, whose ions really pair."], "caution": "Some of these results are doubtful; see the notes after them.", "structure": {"cell": {"a": 4.848, "b": 4.849, "c": 6.019, "alpha": 90, "beta": 112.95, "gamma": 118.79}, "sites": [["Sr", "1a", 0, 0, 0], ["V", "1g", 0, 0.5, 0.5], ["B", "2i", 0.4682, 0.2296, 0.6992], ["O", "2i", 0.218, 0.5242, 0.2837], ["O", "2i", 0.2242, 0.3028, 0.6992], ["O", "2i", 0.408, 0.9274, 0.7133]], "relaxed_in": "r²SCAN+U (U = 1 eV on V)", "starting_structure": "a calculated one from the Alexandria database", "slab": {"atoms": 60, "thickness_A": 11.2, "surface_cell": {"a": 7.73, "b": 7.93, "gamma": 76.5}}}, "values": {"surface_energy_J_per_m2": null, "ionisation_energy_eV": null, "electron_affinity_eV": null}, "ground_state": {"method": "r²SCAN+U", "program": "dft", "energy_above_hull_meV_per_atom": 47, "magnetic_order": "antiferromagnetic"}, "notes_on_the_results": {"notes": ["The slab, or the cell that it's set against, may not have kept the crystal's state of spins and orbitals. So its figures are unreliable, and none is given as a value."], "on_the_method": {"known_error": "None applies, since it gives no value."}}, "run_times": {"this_property": ["The learned potential PET-OMat, first guess at the structure, which DFT may not use (20 atoms): 10 s on 4 vCPUs (Intel Xeon).", "The learned potential PET-OMat, screening and relaxations of candidate slabs, 4 runs: from 2.4 min (at most 96 atoms, 1 face) to 17 min (at most 200 atoms, 5 faces) on 16 vCPUs, summing to 28 min.", "r²SCAN+U relaxation in a fixed cell, 8 runs (spin-polarised): from 47 s (20 atoms, 63 k-points, 7 steps) to 11 min (100 atoms, 8 k-points, cell with vacuum, 8 steps) on 16 vCPUs (Intel Xeon), summing to 33 min.", "r²SCAN+U single point, 10 runs (spin-polarised): from 9 s (20 atoms, 60 k-points) to 3.4 min (100 atoms, 10 k-points, cell with vacuum) on 16 vCPUs (Intel Xeon), summing to 12 min.", "r²SCAN+U single point with band energies, 3 runs (spin-polarised): from 9 s (20 atoms, 45 k-points, bands at 1 k-point) to 7.1 min (100 atoms, 10 k-points, bands at 22 k-points, cell with vacuum) on 16 vCPUs (Intel Xeon), summing to 11 min.", "HSE06 single point with band energies (20 atoms, 45 k-points, bands at 7 k-points, spin-polarised): 1.7 min on 16 vCPUs (Intel Xeon).", "HSE06 single point, 2 runs (6 k-points, spin-polarised, cell with vacuum): 19 min (40 atoms) and 2.8 h (60 atoms) on 16 vCPUs (Intel Xeon).", "Together these used 73 vCPU-hours.", "These runs were for 3 cuts of its faces together."]}}